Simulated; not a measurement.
{"material": "amorphous SiO₂/largely crystalline HfO₂ with an oxide layer of 50% La and 50% Lu, at 10.9×10¹⁴ cations/cm²", "family": "thinner and thicker dipole layers between amorphous silica and largely crystalline hafnia", "design": {"dopant": "La", "codopant": "Lu", "share": 50, "cations": 12}, "added_cations_1e14_per_cm2": {"La": 5.44, "Lu": 5.44}, "method": "Learned potentials made this structure. NEP89 quenched the two films, and PET-MAD relaxed them, and then, with every mass set to 25 u, melted the middle of the stack at 5000 K, held it at 3200 K for 4.5 ps, cooled it to 1400 K in 9 ps and then to 100 K, and relaxed it. r²SCAN at 500 eV (PAW, Γ point, dipole correction) then relaxed it for up to 12 steps, towards 0.12 eV/Å. Atoms tagged 0 stayed where the potentials put them, and those tagged 2 moved as one body. The undoped stacks' and crystalline oxides' values were calculated beforehand in the DFT code, with the same PAW files. A threshold shift is the vacuum step of a blank, which is the same stack with a layer of HfO₂, less this stack's. The blank's layer has as many cations as this one. What HSE06 adds to the blank is taken from a blank with eight. No cell was tested for whether bonds still join the silica to the hafnia.", "check_against_measurements": "At this dose the method failed its check. With La, Al and Y, mean shifts from the blank were 0.37 V off, where predicting no shift gives 0.29, though the three came out in the measured order. From the stack with no layer, which wasn't the check's zero, they were 0.20 V off. The measured values were interpolated or scaled from other doses, and the other elements and quantities are unchecked at this one. Measured with La alone, in other stacks: −55 mV for each 10¹⁴/cm² (Suarez-Segovia et al., IEEE Electron Device Letters), and −0.35 V from a cap of unknown dose (Sato et al., VLSI Symposium 2008). No measured shift was compared for Lu.", "limits": "There is no silicon channel, gate metal or fixed charge, and the layer was put at the interface by hand. The potentials have no explicit long-range electrostatics. PET-MAD's energies favour large dipoles more than r²SCAN's do, so it probably exaggerates differences between layers. The slab's free faces can set its gap. The melt's height is fixed by an assumed volume for each oxide, which the added thickness mostly repeats.", "note": "This is one small glass. Its step scatters from glass to glass by 0.6 to 1.2 V, depending on the layer, so only the mean of many is a prediction. A state's shares are as the DFT code divides it among the atoms, and another division would give other shares.", "zero_of_the_shifts": "The blank only adds HfO₂ to HfO₂, which should shift nothing, yet its vacuum step lies 0.41 ± 0.05 V from that of the stack with no layer, for an unknown cause. So the zero of these shifts is unsure by about that much, and those from the blank were mostly more negative than the measured ones.", "threshold_shift_of_all_cells_V": {"mean": -0.626, "standard_error": 0.07, "cells": 127, "mean_from_the_stack_with_no_layer": -0.213}, "r2SCAN": {"vacuum_step_hafnia_less_silica_eV": -1.425, "slab_gap_eV": 3.733, "highest_filled_state_shares": {"O": 0.95, "Si": 0.0, "Hf": 0.01, "La": 0.03, "Lu": 0.01}, "lowest_empty_state_shares": {"O": 0.39, "Si": 0.0, "Hf": 0.61, "La": 0.0, "Lu": 0.0}, "threshold_shift_V": -0.599, "largest_force_left_eV_per_angstrom": 0.106, "dopants": {"La": {"effective_coordination_number": 4.97, "oxygen_bond_angstrom": 2.395, "share_of_its_oxygens_on_Si": 0.48, "share_of_its_oxygens_on_Hf": 0.58}, "Lu": {"effective_coordination_number": 5.32, "oxygen_bond_angstrom": 2.224, "share_of_its_oxygens_on_Si": 0.43, "share_of_its_oxygens_on_Hf": 0.53}}, "Si_O_Si_bridges": 38, "oxygens_on_one_Si": 20, "O_O_bonds": 0}, "structure_from_the_learned_potentials": {"cell_angstrom": [10.5, 10.5, 31.0], "elements": "O Si Si Si O O O Si O O O O O O O Si O O Si Si O O Si O O Si O O Si O Si O Si O Si O O O Si O O O O O Si Si O O O Si O O O O Si O O Si O O O O O Si O Si O Si Si Si O O O O O Hf O Hf O O Hf Hf Hf Hf Hf O O O Hf O O O O Hf O Hf O O O O O O O O O O O O O Hf O Hf Hf O Hf Hf O O O O Hf Hf O O O Hf O O Hf O Hf Hf Hf O O O Hf O O O O Hf O O La O O O O Lu O La Lu La La Lu O O O Lu La O O O O Lu La O O Lu O O O O", "tags": "111010100110101011000100100011101000011111101111011010101000010100111010111121111111212121222221221212221222122122211111211122211122221122122121111111111111111111111111111111", "positions_angstrom": [[4.559, 2.924, 17.456], [7.261, 9.592, 10.493], [4.517, 7.462, 13.331], [6.634, 8.382, 7.617], [3.67, 0.266, 12.122], [3.826, 2.789, 8.932], [8.604, 0.001, 10.316], [9.465, 2.589, 8.385], [0.504, 2.255, 7.921], [8.945, 6.526, 12.786], [1.647, 7.202, 10.277], [0.215, 10.23, 7.879], [7.571, 8.457, 11.612], [9.564, 5.928, 6.198], [6.098, 10.457, 11.179], [0.152, 10.073, 6.243], [5.031, 9.01, 13.401], [5.004, 3.865, 11.076], [8.408, 1.641, 5.948], [4.251, 2.934, 7.393], [5.741, 6.997, 7.619], [1.569, 5.592, 12.499], [5.97, 5.375, 7.54], [7.142, 5.053, 6.476], [7.166, 2.696, 10.957], [5.689, 0.572, 6.21], [8.088, 7.968, 7.074], [10.138, 7.206, 8.508], [9.856, 0.974, 10.656], [1.897, 1.679, 13.892], [6.496, 4.08, 10.479], [8.391, 1.663, 7.583], [3.526, 3.638, 10.383], [6.766, 9.087, 9.06], [2.854, 0.858, 6.256], [1.548, 0.157, 5.584], [4.211, 0.313, 5.54], [0.879, 0.611, 10.107], [0.076, 7.06, 10.028], [9.386, 3.944, 12.606], [7.428, 5.168, 11.306], [9.568, 9.091, 13.413], [3.132, 5.237, 10.26], [4.683, 4.481, 7.093], [8.994, 8.092, 12.301], [4.623, 6.402, 16.184], [8.596, 2.942, 17.271], [9.506, 2.389, 9.961], [3.076, 2.492, 6.331], [8.851, 2.275, 15.764], [9.963, 5.622, 10.498], [6.43, 4.784, 8.976], [10.016, 8.208, 11.031], [9.149, 4.119, 7.989], [9.009, 5.233, 11.73], [2.651, 0.53, 7.866], [3.877, 7.189, 14.866], [9.586, 7.378, 6.975], [9.504, 0.503, 5.55], [8.792, 3.213, 5.55], [6.974, 1.133, 5.36], [2.401, 2.98, 11.301], [6.045, 9.573, 6.705], [5.155, 10.432, 12.528], [5.433, 1.809, 7.247], [8.686, 4.574, 6.495], [9.917, 1.15, 12.247], [1.93, 9.848, 16.738], [2.461, 6.259, 11.339], [1.196, 0.878, 8.5], [8.742, 0.651, 15.955], [10.424, 8.464, 6.078], [5.22, 5.241, 18.705], [3.249, 2.84, 19.787], [2.85, 0.179, 20.236], [4.817, 6.502, 20.205], [10.157, 1.251, 23.825], [3.316, 3.84, 21.499], [2.897, 5.377, 20.076], [8.374, 2.465, 22.004], [7.908, 7.175, 16.785], [9.951, 3.634, 21.452], [8.613, 6.502, 20.285], [6.679, 8.914, 21.52], [6.657, 5.03, 25.214], [9.989, 2.714, 19.645], [4.908, 8.982, 25.578], [4.869, 2.513, 21.958], [4.908, 7.614, 24.108], [1.892, 4.254, 14.962], [3.153, 3.78, 23.628], [6.657, 6.498, 23.819], [10.16, 3.78, 23.631], [10.156, 5.029, 25.216], [3.155, 1.251, 23.822], [9.466, 9.238, 15.487], [4.904, 3.733, 25.578], [1.41, 8.979, 25.58], [7.719, 2.697, 14.665], [10.156, 6.499, 23.823], [5.206, 10.163, 21.184], [1.409, 3.732, 25.59], [1.406, 0.922, 25.64], [8.407, 0.925, 25.639], [0.086, 0.16, 20.342], [8.403, 6.177, 25.637], [6.664, 3.778, 23.63], [4.908, 0.923, 25.632], [0.646, 5.823, 17.661], [4.907, 2.364, 24.107], [6.664, 9.027, 23.625], [10.085, 9.167, 21.434], [1.406, 7.614, 24.105], [1.406, 6.176, 25.637], [8.408, 7.616, 24.106], [10.075, 4.29, 18.264], [6.443, 0.252, 17.884], [10.372, 5.196, 20.156], [3.439, 10.348, 16.396], [8.181, 4.932, 21.435], [10.157, 10.276, 25.211], [3.318, 9.186, 21.407], [6.707, 7.4, 20.073], [6.644, 2.897, 19.59], [3.159, 6.5, 23.823], [6.659, 10.279, 25.21], [10.159, 9.028, 23.624], [8.124, 9.998, 20.756], [6.649, 3.544, 21.459], [8.48, 7.76, 22.023], [1.406, 2.367, 24.114], [8.409, 2.368, 24.112], [3.156, 10.275, 25.209], [8.412, 3.734, 25.589], [4.875, 7.732, 22.0], [7.804, 5.332, 16.047], [3.156, 5.028, 25.214], [6.66, 1.25, 23.82], [5.286, 5.0, 15.749], [4.909, 6.176, 25.64], [8.41, 8.982, 25.581], [3.354, 4.264, 18.222], [3.156, 9.027, 23.623], [1.449, 8.293, 21.86], [5.766, 9.993, 15.836], [3.456, 7.948, 19.826], [3.293, 6.055, 17.09], [1.063, 9.626, 15.302], [5.686, 6.454, 13.108], [7.815, 1.802, 12.685], [8.862, 8.885, 17.522], [1.616, 10.359, 12.842], [1.415, 1.543, 19.476], [4.928, 1.153, 19.35], [8.649, 0.445, 18.648], [1.49, 7.14, 19.137], [5.745, 7.412, 16.818], [1.472, 3.356, 17.884], [10.303, 2.715, 15.295], [1.776, 2.326, 15.866], [6.988, 4.97, 14.038], [10.092, 7.838, 19.93], [3.385, 7.368, 12.165], [6.059, 0.809, 13.565], [5.093, 4.989, 21.509], [6.549, 4.057, 17.549], [1.39, 6.398, 15.471], [9.722, 7.249, 15.701], [7.522, 8.55, 15.278], [1.148, 3.525, 12.992], [8.312, 5.653, 18.466], [1.193, 0.646, 17.478], [1.735, 8.456, 17.514], [1.388, 2.944, 21.838]]}, "structure_after_r2SCAN": {"cell_angstrom": [10.5, 10.5, 31.0], "elements": "O Si Si Si O O O Si O O O O O O O Si O O Si Si O O Si O O Si O O Si O Si O Si O Si O O O Si O O O O O Si Si O O O Si O O O O Si O O Si O O O O O Si O Si O Si Si Si O O O O O Hf O Hf O O Hf Hf Hf Hf Hf O O O Hf O O O O Hf O Hf O O O O O O O O O O O O O Hf O Hf Hf O Hf Hf O O O O Hf Hf O O O Hf O O Hf O Hf Hf Hf O O O Hf O O O O Hf O O La O O O O Lu O La Lu La La Lu O O O Lu La O O O O Lu La O O Lu O O O O", "tags": "111010100110101011000100100011101000011111101111011010101000010100111010111121111111212121222221221212221222122122211111211122211122221122122121111111111111111111111111111111", "positions_angstrom": [[4.469, 2.811, 17.079], [7.369, 9.553, 10.45], [4.553, 7.435, 13.171], [6.634, 8.382, 7.617], [3.723, 0.145, 11.874], [3.826, 2.789, 8.932], [8.706, -0.061, 10.214], [9.465, 2.589, 8.385], [0.504, 2.255, 7.921], [9.011, 6.475, 12.723], [1.731, 7.108, 10.135], [0.215, 10.23, 7.879], [7.662, 8.341, 11.473], [9.564, 5.928, 6.198], [6.354, 10.492, 11.294], [0.152, 10.073, 6.243], [5.129, 8.956, 13.253], [5.082, 3.797, 11.084], [8.408, 1.641, 5.948], [4.251, 2.934, 7.393], [5.741, 6.997, 7.619], [1.626, 5.589, 12.454], [5.97, 5.375, 7.54], [7.142, 5.053, 6.476], [7.215, 2.635, 10.88], [5.689, 0.572, 6.21], [8.088, 7.968, 7.074], [10.138, 7.206, 8.508], [9.894, 0.963, 10.63], [1.904, 1.537, 13.766], [6.557, 4.03, 10.437], [8.391, 1.663, 7.583], [3.594, 3.613, 10.391], [6.766, 9.087, 9.06], [2.854, 0.858, 6.256], [1.548, 0.157, 5.584], [4.211, 0.313, 5.54], [0.919, 0.605, 10.102], [0.151, 7.0, 9.987], [9.533, 3.91, 12.549], [7.529, 5.093, 11.244], [9.586, 9.086, 13.29], [3.27, 5.223, 10.275], [4.683, 4.481, 7.093], [9.063, 8.023, 12.223], [4.669, 6.371, 16.014], [8.608, 2.869, 17.037], [9.536, 2.38, 9.956], [3.076, 2.492, 6.331], [9.009, 2.252, 15.541], [10.044, 5.564, 10.442], [6.43, 4.784, 8.976], [10.162, 8.15, 11.022], [9.149, 4.119, 7.989], [9.11, 5.174, 11.692], [2.651, 0.53, 7.866], [3.943, 7.184, 14.713], [9.586, 7.378, 6.975], [9.504, 0.503, 5.55], [8.792, 3.213, 5.55], [6.974, 1.133, 5.36], [2.46, 2.961, 11.287], [6.045, 9.573, 6.705], [5.158, 10.409, 12.453], [5.433, 1.809, 7.247], [8.686, 4.574, 6.495], [9.912, 1.086, 12.214], [1.969, 9.746, 16.511], [2.513, 6.244, 11.28], [1.196, 0.878, 8.5], [8.969, 0.624, 15.717], [10.424, 8.464, 6.078], [5.286, 5.076, 18.426], [3.361, 2.754, 19.498], [2.918, 0.072, 19.986], [4.913, 6.387, 19.889], [10.246, 1.135, 23.513], [3.414, 3.746, 21.197], [2.968, 5.286, 19.82], [8.452, 2.355, 21.703], [8.0, 7.042, 16.502], [10.026, 3.522, 21.137], [8.712, 6.379, 19.96], [6.77, 8.77, 21.205], [6.746, 4.914, 24.901], [10.029, 2.586, 19.35], [4.997, 8.866, 25.266], [4.967, 2.402, 21.652], [4.997, 7.498, 23.795], [2.159, 4.148, 14.853], [3.241, 3.664, 23.315], [6.745, 6.382, 23.507], [10.249, 3.664, 23.318], [10.245, 4.913, 24.904], [3.243, 1.135, 23.51], [9.55, 9.18, 15.354], [4.993, 3.617, 25.266], [1.498, 8.863, 25.267], [7.832, 2.589, 14.463], [10.244, 6.383, 23.511], [5.292, 10.019, 20.893], [1.498, 3.616, 25.278], [1.495, 0.806, 25.328], [8.495, 0.809, 25.327], [0.168, 0.063, 20.101], [8.492, 6.061, 25.325], [6.752, 3.662, 23.318], [4.996, 0.807, 25.32], [0.789, 5.657, 17.386], [4.996, 2.248, 23.794], [6.753, 8.911, 23.312], [10.164, 9.038, 21.125], [1.495, 7.498, 23.792], [1.494, 6.059, 25.325], [8.496, 7.5, 23.793], [10.158, 4.145, 17.944], [6.502, 0.234, 17.622], [10.453, 5.069, 19.848], [3.438, 10.358, 16.163], [8.268, 4.821, 21.126], [10.246, 10.16, 24.898], [3.405, 9.052, 21.101], [6.796, 7.268, 19.758], [6.712, 2.788, 19.288], [3.247, 6.384, 23.511], [6.748, 10.163, 24.897], [10.248, 8.912, 23.311], [8.21, 9.872, 20.484], [6.74, 3.447, 21.149], [8.565, 7.623, 21.716], [1.495, 2.25, 23.802], [8.498, 2.252, 23.8], [3.245, 10.159, 24.897], [8.501, 3.618, 25.276], [4.964, 7.594, 21.698], [7.77, 5.233, 15.728], [3.244, 4.912, 24.902], [6.749, 1.134, 23.507], [5.256, 4.95, 15.544], [4.997, 6.06, 25.328], [8.499, 8.866, 25.268], [3.367, 4.19, 17.93], [3.245, 8.911, 23.31], [1.538, 8.144, 21.559], [5.786, 9.853, 15.67], [3.563, 7.844, 19.525], [3.356, 6.058, 16.941], [1.154, 9.437, 15.072], [5.649, 6.377, 12.857], [7.747, 1.561, 12.56], [8.891, 8.826, 17.312], [1.64, 10.236, 12.668], [1.491, 1.455, 19.251], [4.994, 1.059, 19.126], [8.722, 0.414, 18.394], [1.593, 6.995, 18.878], [5.818, 7.346, 16.623], [1.541, 3.203, 17.703], [10.476, 2.807, 15.259], [2.089, 2.185, 15.739], [6.837, 4.77, 13.774], [10.179, 7.72, 19.625], [3.352, 7.437, 12.08], [5.891, 0.837, 13.572], [5.19, 4.882, 21.202], [6.55, 3.898, 17.219], [1.477, 6.306, 15.222], [9.806, 7.159, 15.521], [7.605, 8.496, 15.065], [1.207, 3.461, 12.977], [8.432, 5.564, 18.136], [1.201, 0.523, 17.243], [1.826, 8.365, 17.3], [1.476, 2.826, 21.522]]}, "run_times": ["melt and quench of 2 cells with the learned potential PET-MAD, 64 runs (174 atoms): 2,757 to 5,370 s each on 4 vCPUs (AMD EPYC, Intel Xeon).", "r²SCAN relaxation, 128 runs (174 atoms): 119 to 1,285 s each on 16 vCPUs (AMD EPYC, Intel Xeon).", "HSE06 single point, 3 runs (174 atoms): 583 to 1,109 s each on 16 vCPUs (AMD EPYC, Intel Xeon)."]}